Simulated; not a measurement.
{"formula": "MgMnZn4", "space_group": "F-43m", "property": "altermagnetism and spin splitting", "method": {"name": "r²SCAN", "program": "dft", "known_error": "Its classing of a given order agreed with a second analysis for all 137 antiferromagnets in our tests, so it is as sure as the calculated order and structure."}, "notes": ["In the calculated order, spins are opposed in half of the Mn–Mn pairs at 5.05 Å and in all at 7.14 Å. The real crystal's pattern can be another.", "The remaining notes are on the crystal's structure and ground state.", "r²SCAN can give a metal moments that are too large, or that the real one lacks, and can choose the wrong order."], "caution": "The crystal's structure or ground state is in some doubt; see the notes after the results.", "structure": {"cell": {"a": 7.136}, "sites": [["Mg", "4a", 0, 0, 0], ["Mn", "4c", 0.25, 0.25, 0.25], ["Zn", "16e", 0.6246, 0.6246, 0.6246]], "relaxed_in": "r²SCAN", "starting_structure": "a calculated one from the Alexandria database"}, "values": {"is_altermagnet": false, "largest_spin_moment_within_a_sphere_μB": 4.12}, "ground_state": {"method": "r²SCAN", "program": "dft", "energy_above_hull_meV_per_atom": 14, "magnetic_order": "antiferromagnetic"}, "notes_on_the_results": {"notes": ["It isn't an altermagnet, since a translation takes one spin's atoms to the other's, which makes the two spins' bands the same at every k-point. None of the orders that were searched is one.", "The remaining notes are on the crystal's structure and ground state.", "In its magnetic order, a distortion strains the crystal by up to 0.4% and shifts atoms by up to 0.03 Å, which is averaged out in the structure that is given."]}}